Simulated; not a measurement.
{"material": "amorphous Ti₀.₉Nb₀.₁O₂.₀₅ on GaN", "family": "amorphous insulators on GaN and silicon carbide", "design": {"channel": "GaN", "host": "Ti", "guest": "Nb", "share": 0.1, "nitrogen": 0}, "what": "one periodic stack of amorphous Ti₀.₉Nb₀.₁O₂.₀₅ and GaN(0001), with two interfaces", "formula": "Ga120Nb4Ti32H18N120O83", "method": "Quenched from the melt with the learned potential PET-MAD, and partly relaxed in r²SCAN with the channel's inner planes held. The barriers use this stack's line-up, HSE06 edges for the channel, and dielectric-dependent PBE0 edges for the vibrating glass. The channel is two mirrored halves, whose backs are capped with hydrogen and face each other across a gap.", "check_against_measurements": {"summary": "Barriers for holes were compared with 18 photoemission values from three groups, mostly of simple oxides on GaN. A change of insulator within one group's values was 0.63 eV off, against 1.03 eV for predicting no change, but among the metal oxides alone it was hardly better than predicting no change. Barriers for electrons failed the same check (1.6 eV off, no better than no change), and oxynitrides, the interface's own dipole and the other properties are unchecked.", "properties": {"barrier for holes": {"bar": "missed, with an error in a change of 0.63 eV, where 0.5 was allowed and predicting no change gives 1.03", "least_change_taken_as_resolved": "0.65 eV"}}, "failed": {"barrier for electrons": "an error in a change of 1.63 eV, against a bar of 0.50 and 1.60 for predicting no change"}}, "known_limit": "Against 12 measured cases on GaN and SiC, ten of this method's conduction edges were within about 0.8 eV, as often high as low. MgO's was about 3 eV too low, and that of an oxide of Al and Ti 1.5 eV too high. So a change in the barrier for electrons between insulators was no better than predicting none.", "caveats": ["By our own rule, a cell is partly crystallised if its cations' strongest Bragg peak is over half a perfect crystal's. Glassy ones have 0.15 to 0.4 of it, and some lie between.", "The hybrid's gaps of these glasses can miss those of real films by about 2 eV either way. Silica's is 9.9 eV against a measured 8.9 (Afanas'ev and Stesmans, 2000), and MgO's barriers on GaN are 2.3 eV for holes and 0.1 for electrons, against a measured 1.2 and 2.8 (Supardan and colleagues, 2019)."], "against_photoemission": "This very pair wasn't compared. In the check's TiO₂ on GaN, the insulator's conduction edge over the channel's valence edge is 0.53 eV above one group's measured value, and the barrier for holes is 0.34 eV above one group's measured value. This design may miss by another amount.", "quench_ps": 14.4, "partly_crystallised": false, "strongest_bragg_peak_of_the_cations": 0.385, "barriers_ev": {"electrons": 0.442, "holes": 1.057}, "r2scan_gap_at_one_k_point_ev": 2.304, "largest_force_left_ev_angstrom": 0.089, "structure_from_learned_potential": {"lattice_angstrom": [[9.567, 5.524, 0.0], [-9.567, 5.524, 0.0], [0.0, 0.0, 45.452]], "sites_fractional": [["Ga", 0.9962, 0.4986, 0.6154], ["Ga", 0.1619, 0.8303, 0.616], ["Ga", 0.9995, 0.9975, 0.6177], ["Ga", 0.1619, 0.3301, 0.6163], ["Ga", 0.3264, 0.6632, 0.6157], ["Ga", 0.3317, 0.1698, 0.6174], ["Ga", 0.4946, 0.4977, 0.616], ["Ga", 0.6624, 0.8276, 0.6182], ["Ga", 0.4932, 0.9995, 0.6195], ["Ga", 0.6628, 0.3384, 0.616], ["Ga", 0.832, 0.6645, 0.6159], ["Ga", 0.8336, 0.1683, 0.6187], ["N", 0.163, 0.6665, 0.6018], ["N", 0.3289, 0.0005, 0.6037], ["N", 0.163, 0.1646, 0.6029], ["N", 0.3283, 0.4979, 0.6019], ["N", 0.4973, 0.8337, 0.6048], ["N", 0.4939, 0.3319, 0.6014], ["N", 0.6637, 0.6636, 0.6031], ["N", 0.8298, 0.9972, 0.605], ["N", 0.663, 0.1665, 0.6056], ["N", 0.8312, 0.4994, 0.6018], ["N", 0.9984, 0.8329, 0.6021], ["N", 0.9973, 0.3323, 0.6025], ["Ga", 0.1662, 0.6667, 0.5595], ["Ga", 0.333, 0.0005, 0.5606], ["Ga", 0.1666, 0.1663, 0.5602], ["Ga", 0.3326, 0.4994, 0.5596], ["Ga", 0.4999, 0.8338, 0.5609], ["Ga", 0.4988, 0.333, 0.5595], ["Ga", 0.6662, 0.6662, 0.5602], ["Ga", 0.8332, 0.9996, 0.5611], ["Ga", 0.6662, 0.1665, 0.5612], ["Ga", 0.8331, 0.5001, 0.5595], ["Ga", 0.0002, 0.8337, 0.5598], ["Ga", 0.9999, 0.3331, 0.56], ["N", 0.0, 0.5, 0.5461], ["N", 0.1667, 0.8333, 0.5461], ["N", 0.0, 0.0, 0.5461], ["N", 0.1667, 0.3333, 0.5461], ["N", 0.3333, 0.6667, 0.5461], ["N", 0.3333, 0.1667, 0.5461], ["N", 0.5, 0.5, 0.5461], ["N", 0.6667, 0.8333, 0.5461], ["N", 0.5, 0.0, 0.5461], ["N", 0.6667, 0.3333, 0.5461], ["N", 0.8333, 0.6667, 0.5461], ["N", 0.8333, 0.1667, 0.5461], ["Ga", 0.0, 0.5, 0.503], ["Ga", 0.1667, 0.8333, 0.503], ["Ga", 0.0, 0.0, 0.503], ["Ga", 0.1667, 0.3333, 0.503], ["Ga", 0.3333, 0.6667, 0.503], ["Ga", 0.3333, 0.1667, 0.503], ["Ga", 0.5, 0.5, 0.503], ["Ga", 0.6667, 0.8333, 0.503], ["Ga", 0.5, 0.0, 0.503], ["Ga", 0.6667, 0.3333, 0.503], ["Ga", 0.8333, 0.6667, 0.503], ["Ga", 0.8333, 0.1667, 0.503], ["N", 0.1667, 0.6667, 0.4889], ["N", 0.3333, 1.0, 0.4889], ["N", 0.1667, 0.1667, 0.4889], ["N", 0.3333, 0.5, 0.4889], ["N", 0.5, 0.8333, 0.4889], ["N", 0.5, 0.3333, 0.4889], ["N", 0.6667, 0.6667, 0.4889], ["N", 0.8333, 1.0, 0.4889], ["N", 0.6667, 0.1667, 0.4889], ["N", 0.8333, 0.5, 0.4889], ["N", 0.0, 0.8333, 0.4889], ["N", 1.0, 0.3333, 0.4889], ["Ga", 0.1667, 0.6667, 0.4459], ["Ga", 0.3333, 1.0, 0.4459], ["Ga", 0.1667, 0.1667, 0.4459], ["Ga", 0.3333, 0.5, 0.4459], ["Ga", 0.5, 0.8333, 0.4459], ["Ga", 0.5, 0.3333, 0.4459], ["Ga", 0.6667, 0.6667, 0.4459], ["Ga", 0.8333, 1.0, 0.4459], ["Ga", 0.6667, 0.1667, 0.4459], ["Ga", 0.8333, 0.5, 0.4459], ["Ga", 0.0, 0.8333, 0.4459], ["Ga", 1.0, 0.3333, 0.4459], ["N", 0.0, 0.5, 0.4318], ["N", 0.1667, 0.8333, 0.4318], ["N", 0.0, 0.0, 0.4318], ["N", 0.1667, 0.3333, 0.4318], ["N", 0.3333, 0.6667, 0.4318], ["N", 0.3333, 0.1667, 0.4318], ["N", 0.5, 0.5, 0.4318], ["N", 0.6667, 0.8333, 0.4318], ["N", 0.5, 0.0, 0.4318], ["N", 0.6667, 0.3333, 0.4318], ["N", 0.8333, 0.6667, 0.4318], ["N", 0.8333, 0.1667, 0.4318], ["Ga", 0.0, 0.5, 0.3887], ["Ga", 0.1667, 0.8333, 0.3887], ["Ga", 0.0, 0.0, 0.3887], ["Ga", 0.1667, 0.3333, 0.3887], ["Ga", 0.3333, 0.6667, 0.3887], ["Ga", 0.3333, 0.1667, 0.3887], ["Ga", 0.5, 0.5, 0.3887], ["Ga", 0.6667, 0.8333, 0.3887], ["Ga", 0.5, 0.0, 0.3887], ["Ga", 0.6667, 0.3333, 0.3887], ["Ga", 0.8333, 0.6667, 0.3887], ["Ga", 0.8333, 0.1667, 0.3887], ["N", 0.1667, 0.6667, 0.3747], ["N", 0.3333, 1.0, 0.3747], ["N", 0.1667, 0.1667, 0.3747], ["N", 0.3333, 0.5, 0.3747], ["N", 0.5, 0.8333, 0.3747], ["N", 0.5, 0.3333, 0.3747], ["N", 0.6667, 0.6667, 0.3747], ["N", 0.8333, 1.0, 0.3747], ["N", 0.6667, 0.1667, 0.3747], ["N", 0.8333, 0.5, 0.3747], ["N", 0.0, 0.8333, 0.3747], ["N", 1.0, 0.3333, 0.3747], ["H", 0.3333, 1.0, 0.3522], ["H", 0.1667, 0.1667, 0.3522], ["H", 0.3333, 0.5, 0.3522], ["H", 0.5, 0.8333, 0.3522], ["H", 0.6667, 0.6667, 0.3522], ["H", 0.6667, 0.1667, 0.3522], ["H", 0.8333, 0.5, 0.3522], ["H", 0.0, 0.8333, 0.3522], ["H", 1.0, 0.3333, 0.3522], ["Ga", 0.9972, 0.4982, 0.9979], ["Ga", 0.1686, 0.8393, 0.9985], ["Ga", 0.0023, 0.0055, 0.9998], ["Ga", 0.1676, 0.3381, 0.0007], ["Ga", 0.3328, 0.6708, 0.9996], ["Ga", 0.3352, 0.1751, 0.999], ["Ga", 0.4979, 0.5036, 0.0007], ["Ga", 0.6622, 0.8364, 0.0005], ["Ga", 0.5005, 0.0015, 0.0014], ["Ga", 0.6654, 0.3377, 1.0], ["Ga", 0.8302, 0.6731, 0.9985], ["Ga", 0.8354, 0.1688, 0.0014], ["N", 0.1634, 0.6688, 0.0124], ["N", 0.3343, 0.0068, 0.0133], ["N", 0.1683, 0.1717, 0.0148], ["N", 0.3331, 0.5052, 0.0144], ["N", 0.4966, 0.8338, 0.0156], ["N", 0.4999, 0.3385, 0.0148], ["N", 0.6641, 0.6696, 0.0146], ["N", 0.8324, 0.9991, 0.0141], ["N", 0.6676, 0.1712, 0.0137], ["N", 0.8336, 0.5061, 0.0125], ["N", 0.0005, 0.8364, 0.0128], ["N", 0.0015, 0.3369, 0.015], ["Ga", 0.166, 0.6667, 0.056], ["Ga", 0.3331, 0.0011, 0.0566], ["Ga", 0.1673, 0.1675, 0.0571], ["Ga", 0.3335, 0.5008, 0.0571], ["Ga", 0.4995, 0.8327, 0.0577], ["Ga", 0.4997, 0.3338, 0.0572], ["Ga", 0.6665, 0.6669, 0.057], ["Ga", 0.8334, 0.9994, 0.057], ["Ga", 0.6669, 0.1675, 0.057], ["Ga", 0.8339, 0.5013, 0.0561], ["Ga", 0.0001, 0.8336, 0.0563], ["Ga", 0.0008, 0.3344, 0.0572], ["N", 0.0, 0.5, 0.0712], ["N", 0.1667, 0.8333, 0.0712], ["N", 0.0, 0.0, 0.0712], ["N", 0.1667, 0.3333, 0.0712], ["N", 0.3333, 0.6667, 0.0712], ["N", 0.3333, 0.1667, 0.0712], ["N", 0.5, 0.5, 0.0712], ["N", 0.6667, 0.8333, 0.0712], ["N", 0.5, 0.0, 0.0712], ["N", 0.6667, 0.3333, 0.0712], ["N", 0.8333, 0.6667, 0.0712], ["N", 0.8333, 0.1667, 0.0712], ["Ga", 0.0, 0.5, 0.1143], ["Ga", 0.1667, 0.8333, 0.1143], ["Ga", 0.0, 0.0, 0.1143], ["Ga", 0.1667, 0.3333, 0.1143], ["Ga", 0.3333, 0.6667, 0.1143], ["Ga", 0.3333, 0.1667, 0.1143], ["Ga", 0.5, 0.5, 0.1143], ["Ga", 0.6667, 0.8333, 0.1143], ["Ga", 0.5, 0.0, 0.1143], ["Ga", 0.6667, 0.3333, 0.1143], ["Ga", 0.8333, 0.6667, 0.1143], ["Ga", 0.8333, 0.1667, 0.1143], ["N", 0.1667, 0.6667, 0.1284], ["N", 0.3333, 1.0, 0.1284], ["N", 0.1667, 0.1667, 0.1284], ["N", 0.3333, 0.5, 0.1284], ["N", 0.5, 0.8333, 0.1284], ["N", 0.5, 0.3333, 0.1284], ["N", 0.6667, 0.6667, 0.1284], ["N", 0.8333, 1.0, 0.1284], ["N", 0.6667, 0.1667, 0.1284], ["N", 0.8333, 0.5, 0.1284], ["N", 0.0, 0.8333, 0.1284], ["N", 1.0, 0.3333, 0.1284], ["Ga", 0.1667, 0.6667, 0.1714], ["Ga", 0.3333, 1.0, 0.1714], ["Ga", 0.1667, 0.1667, 0.1714], ["Ga", 0.3333, 0.5, 0.1714], ["Ga", 0.5, 0.8333, 0.1714], ["Ga", 0.5, 0.3333, 0.1714], ["Ga", 0.6667, 0.6667, 0.1714], ["Ga", 0.8333, 1.0, 0.1714], ["Ga", 0.6667, 0.1667, 0.1714], ["Ga", 0.8333, 0.5, 0.1714], ["Ga", 0.0, 0.8333, 0.1714], ["Ga", 1.0, 0.3333, 0.1714], ["N", 0.0, 0.5, 0.1855], ["N", 0.1667, 0.8333, 0.1855], ["N", 0.0, 0.0, 0.1855], ["N", 0.1667, 0.3333, 0.1855], ["N", 0.3333, 0.6667, 0.1855], ["N", 0.3333, 0.1667, 0.1855], ["N", 0.5, 0.5, 0.1855], ["N", 0.6667, 0.8333, 0.1855], ["N", 0.5, 0.0, 0.1855], ["N", 0.6667, 0.3333, 0.1855], ["N", 0.8333, 0.6667, 0.1855], ["N", 0.8333, 0.1667, 0.1855], ["Ga", 0.0, 0.5, 0.2286], ["Ga", 0.1667, 0.8333, 0.2286], ["Ga", 0.0, 0.0, 0.2286], ["Ga", 0.1667, 0.3333, 0.2286], ["Ga", 0.3333, 0.6667, 0.2286], ["Ga", 0.3333, 0.1667, 0.2286], ["Ga", 0.5, 0.5, 0.2286], ["Ga", 0.6667, 0.8333, 0.2286], ["Ga", 0.5, 0.0, 0.2286], ["Ga", 0.6667, 0.3333, 0.2286], ["Ga", 0.8333, 0.6667, 0.2286], ["Ga", 0.8333, 0.1667, 0.2286], ["N", 0.1667, 0.6667, 0.2426], ["N", 0.3333, 1.0, 0.2426], ["N", 0.1667, 0.1667, 0.2426], ["N", 0.3333, 0.5, 0.2426], ["N", 0.5, 0.8333, 0.2426], ["N", 0.5, 0.3333, 0.2426], ["N", 0.6667, 0.6667, 0.2426], ["N", 0.8333, 1.0, 0.2426], ["N", 0.6667, 0.1667, 0.2426], ["N", 0.8333, 0.5, 0.2426], ["N", 0.0, 0.8333, 0.2426], ["N", 1.0, 0.3333, 0.2426], ["H", 0.3333, 1.0, 0.2651], ["H", 0.1667, 0.1667, 0.2651], ["H", 0.3333, 0.5, 0.2651], ["H", 0.5, 0.8333, 0.2651], ["H", 0.6667, 0.6667, 0.2651], ["H", 0.6667, 0.1667, 0.2651], ["H", 0.8333, 0.5, 0.2651], ["H", 0.0, 0.8333, 0.2651], ["H", 1.0, 0.3333, 0.2651], ["O", 0.8372, 0.8493, 0.8051], ["Ti", 0.5125, 0.363, 0.6787], ["O", 0.1924, 0.9965, 0.6996], ["Ti", 0.4283, 0.1566, 0.7771], ["O", 0.4723, 0.669, 0.9142], ["O", 0.0352, 0.1587, 0.7031], ["O", 0.0016, 0.6746, 0.7049], ["O", 0.3207, 0.331, 0.7027], ["O", 0.7806, 0.0206, 0.7633], ["O", 0.6231, 0.9571, 0.9075], ["O", 0.5705, 0.2702, 0.7032], ["O", 0.0232, 0.7803, 0.9079], ["O", 0.5991, 0.6871, 0.8474], ["O", 0.3447, 0.2199, 0.959], ["Ti", 0.923, 0.6158, 0.8338], ["O", 0.3311, 0.6646, 0.9582], ["O", 0.0365, 0.2147, 0.9138], ["Ti", 0.9686, 0.2697, 0.6896], ["O", 0.9866, 0.5049, 0.6556], ["Nb", 0.9667, 0.6204, 0.7564], ["O", 0.8602, 0.1671, 0.962], ["O", 0.7741, 0.4123, 0.8386], ["O", 0.7708, 0.2562, 0.9154], ["O", 0.1905, 0.8625, 0.9582], ["O", 0.2132, 0.0744, 0.9095], ["Ti", 0.2037, 0.6449, 0.8731], ["Ti", 0.6934, 0.281, 0.7304], ["O", 0.6267, 0.8639, 0.716], ["O", 0.4983, 0.4957, 0.8072], ["Ti", 0.2998, 0.6408, 0.737], ["O", 0.6451, 0.7881, 0.6583], ["O", 0.1259, 0.6102, 0.7489], ["Ti", 0.6037, 0.4203, 0.8271], ["O", 0.4147, 0.9881, 0.9149], ["O", 0.4172, 0.293, 0.7564], ["O", 0.3303, 0.3543, 0.9117], ["Ti", 0.107, 0.6157, 0.6823], ["O", 0.7576, 0.7955, 0.9041], ["O", 0.1905, 0.235, 0.8611], ["Ti", 0.3157, 0.5197, 0.933], ["O", 0.8285, 0.6574, 0.8625], ["O", 0.6422, 0.4016, 0.6521], ["O", 0.0563, 0.8301, 0.8241], ["O", 0.496, 0.8414, 0.8578], ["O", 0.159, 0.314, 0.6576], ["O", 0.4491, 0.9883, 0.6593], ["Ti", 0.2581, 0.9362, 0.8265], ["Ti", 0.8312, 0.0318, 0.8016], ["Nb", 0.3325, 0.216, 0.8795], ["O", 0.7944, 0.4609, 0.7461], ["O", 0.8664, 0.7028, 0.6551], ["Nb", 0.6399, 0.7268, 0.6959], ["O", 0.6309, 0.1408, 0.8637], ["O", 0.5608, 0.145, 0.755], ["O", 0.3098, 0.4916, 0.7533], ["O", 0.4998, 0.9608, 0.9626], ["O", 0.0499, 0.0475, 0.9607], ["O", 0.8328, 0.2601, 0.7146], ["Ti", 0.9751, 0.8102, 0.6829], ["O", 0.2345, 0.0301, 0.7911], ["Ti", 0.4186, 0.4359, 0.7351], ["O", 0.2764, 0.6174, 0.655], ["Ti", 0.4576, 0.8461, 0.933], ["Ti", 0.9333, 0.3022, 0.9364], ["O", 0.8333, 0.8042, 0.7045], ["Ti", 0.4215, 0.5411, 0.8396], ["O", 0.1574, 0.8054, 0.658], ["O", 0.7486, 0.5895, 0.8091], ["O", 0.6261, 0.8157, 0.9602], ["O", 0.4158, 0.6116, 0.7062], ["O", 0.3183, 0.0713, 0.855], ["O", 0.7914, 0.987, 0.8522], ["Ti", 0.2058, 0.8922, 0.9205], ["Ti", 0.1713, 0.1849, 0.9389], ["O", 0.0284, 0.5867, 0.8619], ["Ti", 0.4429, 0.823, 0.8196], ["Ti", 0.8376, 0.6806, 0.9006], ["Ti", 0.6152, 0.8601, 0.7571], ["O", 0.9755, 0.586, 0.796], ["O", 0.4746, 0.3926, 0.857], ["Ti", 0.1161, 0.3297, 0.8813], ["O", 0.619, 0.8672, 0.8024], ["O", 0.9718, 0.4527, 0.9586], ["Ti", 0.5232, 0.3657, 0.9359], ["O", 0.989, 0.8017, 0.7611], ["O", 0.2567, 0.753, 0.9057], ["O", 0.8638, 0.1884, 0.6582], ["O", 0.4202, 0.788, 0.7581], ["O", 0.627, 0.7004, 0.7624], ["O", 0.6656, 0.5315, 0.9159], ["O", 0.015, 0.0859, 0.7948], ["Ti", 0.6471, 0.6869, 0.9401], ["O", 0.3766, 0.6381, 0.8132], ["O", 0.1605, 0.4822, 0.9099], ["Ti", 0.3046, 0.9208, 0.6838], ["Ti", 0.0285, 0.9269, 0.7922], ["O", 0.4946, 0.5145, 0.9584], ["Ti", 0.2998, 0.4876, 0.6757], ["Ti", 0.1699, 0.1414, 0.6832], ["O", 0.4135, 0.9657, 0.8048], ["Ti", 0.7968, 0.2576, 0.8452], ["O", 0.8073, 0.1829, 0.8117], ["O", 0.0403, 0.995, 0.6576], ["O", 0.5854, 0.525, 0.7083], ["O", 0.5274, 0.2596, 0.8079], ["O", 0.9616, 0.3041, 0.8635], ["O", 0.2858, 0.7722, 0.7038], ["Nb", 0.6621, 0.8617, 0.8756], ["O", 0.6292, 0.3393, 0.9603], ["O", 0.346, 0.2018, 0.6582], ["O", 0.19, 0.3553, 0.9598], ["O", 0.2597, 0.7779, 0.8409], ["Ti", 0.5972, 0.131, 0.9024], ["O", 0.5065, 0.249, 0.9033], ["O", 0.2608, 0.5111, 0.8612], ["Ti", 0.6605, 0.6956, 0.8026], ["O", 0.1309, 0.4711, 0.6994], ["O", 0.797, 0.7004, 0.9596], ["O", 0.4552, 0.4947, 0.6563]]}, "structure_after_r2scan": {"lattice_angstrom": [[9.567, 5.524, 0.0], [-9.567, 5.524, 0.0], [0.0, 0.0, 45.452]], "sites_fractional": [["Ga", 0.9978, 0.4962, 0.6162], ["Ga", 0.1643, 0.8287, 0.6164], ["Ga", 0.0021, 0.9955, 0.6183], ["Ga", 0.1633, 0.3281, 0.6166], ["Ga", 0.3282, 0.6611, 0.616], ["Ga", 0.3341, 0.1682, 0.6175], ["Ga", 0.4971, 0.4965, 0.6164], ["Ga", 0.6647, 0.8263, 0.6183], ["Ga", 0.4957, 0.9979, 0.6195], ["Ga", 0.6651, 0.3363, 0.6161], ["Ga", 0.8339, 0.6633, 0.6158], ["Ga", 0.8355, 0.1654, 0.6187], ["N", 0.1644, 0.6642, 0.6022], ["N", 0.3308, 0.9987, 0.6039], ["N", 0.165, 0.1629, 0.6032], ["N", 0.3303, 0.4959, 0.6023], ["N", 0.4989, 0.8316, 0.6049], ["N", 0.4965, 0.3312, 0.6017], ["N", 0.6655, 0.6621, 0.6031], ["N", 0.8325, 0.995, 0.605], ["N", 0.6653, 0.1647, 0.6055], ["N", 0.8337, 0.498, 0.6021], ["N", 0.0008, 0.8316, 0.6024], ["N", 0.999, 0.3305, 0.6027], ["Ga", 0.1662, 0.6664, 0.5597], ["Ga", 0.3331, 0.0002, 0.5606], ["Ga", 0.1666, 0.1661, 0.5604], ["Ga", 0.3328, 0.4991, 0.5598], ["Ga", 0.5001, 0.8336, 0.561], ["Ga", 0.4991, 0.3331, 0.5596], ["Ga", 0.6664, 0.666, 0.5602], ["Ga", 0.8336, 0.9993, 0.5612], ["Ga", 0.6665, 0.1662, 0.5612], ["Ga", 0.8336, 0.5, 0.5597], ["Ga", 0.0005, 0.8337, 0.5599], ["Ga", 0.0001, 0.333, 0.5601], ["N", 0.0, 0.5, 0.5461], ["N", 0.1667, 0.8333, 0.5461], ["N", 0.0, 0.0, 0.5461], ["N", 0.1667, 0.3333, 0.5461], ["N", 0.3333, 0.6667, 0.5461], ["N", 0.3333, 0.1667, 0.5461], ["N", 0.5, 0.5, 0.5461], ["N", 0.6667, 0.8333, 0.5461], ["N", 0.5, 0.0, 0.5461], ["N", 0.6667, 0.3333, 0.5461], ["N", 0.8333, 0.6667, 0.5461], ["N", 0.8333, 0.1667, 0.5461], ["Ga", 0.0, 0.5, 0.503], ["Ga", 0.1667, 0.8333, 0.503], ["Ga", 0.0, 0.0, 0.503], ["Ga", 0.1667, 0.3333, 0.503], ["Ga", 0.3333, 0.6667, 0.503], ["Ga", 0.3333, 0.1667, 0.503], ["Ga", 0.5, 0.5, 0.503], ["Ga", 0.6667, 0.8333, 0.503], ["Ga", 0.5, 0.0, 0.503], ["Ga", 0.6667, 0.3333, 0.503], ["Ga", 0.8333, 0.6667, 0.503], ["Ga", 0.8333, 0.1667, 0.503], ["N", 0.1667, 0.6667, 0.4889], ["N", 0.3333, 1.0, 0.4889], ["N", 0.1667, 0.1667, 0.4889], ["N", 0.3333, 0.5, 0.4889], ["N", 0.5, 0.8333, 0.4889], ["N", 0.5, 0.3333, 0.4889], ["N", 0.6667, 0.6667, 0.4889], ["N", 0.8333, 1.0, 0.4889], ["N", 0.6667, 0.1667, 0.4889], ["N", 0.8333, 0.5, 0.4889], ["N", 0.0, 0.8333, 0.4889], ["N", 1.0, 0.3333, 0.4889], ["Ga", 0.1667, 0.6667, 0.4459], ["Ga", 0.3333, 1.0, 0.4459], ["Ga", 0.1667, 0.1667, 0.4459], ["Ga", 0.3333, 0.5, 0.4459], ["Ga", 0.5, 0.8333, 0.4459], ["Ga", 0.5, 0.3333, 0.4459], ["Ga", 0.6667, 0.6667, 0.4459], ["Ga", 0.8333, 1.0, 0.4459], ["Ga", 0.6667, 0.1667, 0.4459], ["Ga", 0.8333, 0.5, 0.4459], ["Ga", 0.0, 0.8333, 0.4459], ["Ga", 1.0, 0.3333, 0.4459], ["N", 0.0, 0.5, 0.4318], ["N", 0.1667, 0.8333, 0.4318], ["N", 0.0, 0.0, 0.4318], ["N", 0.1667, 0.3333, 0.4318], ["N", 0.3333, 0.6667, 0.4318], ["N", 0.3333, 0.1667, 0.4318], ["N", 0.5, 0.5, 0.4318], ["N", 0.6667, 0.8333, 0.4318], ["N", 0.5, 0.0, 0.4318], ["N", 0.6667, 0.3333, 0.4318], ["N", 0.8333, 0.6667, 0.4318], ["N", 0.8333, 0.1667, 0.4318], ["Ga", 0.0, 0.5, 0.3887], ["Ga", 0.1667, 0.8333, 0.3887], ["Ga", 0.0, 0.0, 0.3887], ["Ga", 0.1667, 0.3333, 0.3887], ["Ga", 0.3333, 0.6667, 0.3887], ["Ga", 0.3333, 0.1667, 0.3887], ["Ga", 0.5, 0.5, 0.3887], ["Ga", 0.6667, 0.8333, 0.3887], ["Ga", 0.5, 0.0, 0.3887], ["Ga", 0.6667, 0.3333, 0.3887], ["Ga", 0.8333, 0.6667, 0.3887], ["Ga", 0.8333, 0.1667, 0.3887], ["N", 0.1667, 0.6667, 0.3747], ["N", 0.3333, 1.0, 0.3747], ["N", 0.1667, 0.1667, 0.3747], ["N", 0.3333, 0.5, 0.3747], ["N", 0.5, 0.8333, 0.3747], ["N", 0.5, 0.3333, 0.3747], ["N", 0.6667, 0.6667, 0.3747], ["N", 0.8333, 1.0, 0.3747], ["N", 0.6667, 0.1667, 0.3747], ["N", 0.8333, 0.5, 0.3747], ["N", 0.0, 0.8333, 0.3747], ["N", 1.0, 0.3333, 0.3747], ["H", 0.3333, 1.0, 0.3522], ["H", 0.1667, 0.1667, 0.3522], ["H", 0.3333, 0.5, 0.3522], ["H", 0.5, 0.8333, 0.3522], ["H", 0.6667, 0.6667, 0.3522], ["H", 0.6667, 0.1667, 0.3522], ["H", 0.8333, 0.5, 0.3522], ["H", 0.0, 0.8333, 0.3522], ["H", 1.0, 0.3333, 0.3522], ["Ga", 0.999, 0.4971, 0.9979], ["Ga", 0.1707, 0.8388, 0.9988], ["Ga", 0.0043, 0.0052, 0.0001], ["Ga", 0.1699, 0.3377, 0.0007], ["Ga", 0.3345, 0.6699, 0.9997], ["Ga", 0.3372, 0.1746, 0.9995], ["Ga", 0.5001, 0.5031, 0.0009], ["Ga", 0.6638, 0.8355, 0.0009], ["Ga", 0.502, 0.0004, 0.0015], ["Ga", 0.6668, 0.3364, 0.0004], ["Ga", 0.8328, 0.6726, 0.999], ["Ga", 0.837, 0.1679, 0.0016], ["N", 0.1653, 0.6681, 0.0123], ["N", 0.3364, 0.0063, 0.0135], ["N", 0.1703, 0.1717, 0.0149], ["N", 0.3352, 0.5047, 0.0144], ["N", 0.4979, 0.8327, 0.0157], ["N", 0.502, 0.3385, 0.015], ["N", 0.6662, 0.669, 0.0147], ["N", 0.8343, 0.9986, 0.0142], ["N", 0.6693, 0.1701, 0.0138], ["N", 0.8356, 0.505, 0.0125], ["N", 0.003, 0.8365, 0.013], ["N", 0.0033, 0.3361, 0.0149], ["Ga", 0.1662, 0.6666, 0.0561], ["Ga", 0.3335, 0.0011, 0.0567], ["Ga", 0.1674, 0.1676, 0.0572], ["Ga", 0.3337, 0.5008, 0.0571], ["Ga", 0.4995, 0.8325, 0.0578], ["Ga", 0.4999, 0.3339, 0.0573], ["Ga", 0.6666, 0.6668, 0.0572], ["Ga", 0.8336, 0.9994, 0.0571], ["Ga", 0.667, 0.1673, 0.0571], ["Ga", 0.8342, 0.5012, 0.0562], ["Ga", 0.0004, 0.8336, 0.0564], ["Ga", 0.001, 0.3343, 0.0572], ["N", 0.0, 0.5, 0.0712], ["N", 0.1667, 0.8333, 0.0712], ["N", 0.0, 0.0, 0.0712], ["N", 0.1667, 0.3333, 0.0712], ["N", 0.3333, 0.6667, 0.0712], ["N", 0.3333, 0.1667, 0.0712], ["N", 0.5, 0.5, 0.0712], ["N", 0.6667, 0.8333, 0.0712], ["N", 0.5, 0.0, 0.0712], ["N", 0.6667, 0.3333, 0.0712], ["N", 0.8333, 0.6667, 0.0712], ["N", 0.8333, 0.1667, 0.0712], ["Ga", 0.0, 0.5, 0.1143], ["Ga", 0.1667, 0.8333, 0.1143], ["Ga", 0.0, 0.0, 0.1143], ["Ga", 0.1667, 0.3333, 0.1143], ["Ga", 0.3333, 0.6667, 0.1143], ["Ga", 0.3333, 0.1667, 0.1143], ["Ga", 0.5, 0.5, 0.1143], ["Ga", 0.6667, 0.8333, 0.1143], ["Ga", 0.5, 0.0, 0.1143], ["Ga", 0.6667, 0.3333, 0.1143], ["Ga", 0.8333, 0.6667, 0.1143], ["Ga", 0.8333, 0.1667, 0.1143], ["N", 0.1667, 0.6667, 0.1284], ["N", 0.3333, 1.0, 0.1284], ["N", 0.1667, 0.1667, 0.1284], ["N", 0.3333, 0.5, 0.1284], ["N", 0.5, 0.8333, 0.1284], ["N", 0.5, 0.3333, 0.1284], ["N", 0.6667, 0.6667, 0.1284], ["N", 0.8333, 1.0, 0.1284], ["N", 0.6667, 0.1667, 0.1284], ["N", 0.8333, 0.5, 0.1284], ["N", 0.0, 0.8333, 0.1284], ["N", 1.0, 0.3333, 0.1284], ["Ga", 0.1667, 0.6667, 0.1714], ["Ga", 0.3333, 1.0, 0.1714], ["Ga", 0.1667, 0.1667, 0.1714], ["Ga", 0.3333, 0.5, 0.1714], ["Ga", 0.5, 0.8333, 0.1714], ["Ga", 0.5, 0.3333, 0.1714], ["Ga", 0.6667, 0.6667, 0.1714], ["Ga", 0.8333, 1.0, 0.1714], ["Ga", 0.6667, 0.1667, 0.1714], ["Ga", 0.8333, 0.5, 0.1714], ["Ga", 0.0, 0.8333, 0.1714], ["Ga", 1.0, 0.3333, 0.1714], ["N", 0.0, 0.5, 0.1855], ["N", 0.1667, 0.8333, 0.1855], ["N", 0.0, 0.0, 0.1855], ["N", 0.1667, 0.3333, 0.1855], ["N", 0.3333, 0.6667, 0.1855], ["N", 0.3333, 0.1667, 0.1855], ["N", 0.5, 0.5, 0.1855], ["N", 0.6667, 0.8333, 0.1855], ["N", 0.5, 0.0, 0.1855], ["N", 0.6667, 0.3333, 0.1855], ["N", 0.8333, 0.6667, 0.1855], ["N", 0.8333, 0.1667, 0.1855], ["Ga", 0.0, 0.5, 0.2286], ["Ga", 0.1667, 0.8333, 0.2286], ["Ga", 0.0, 0.0, 0.2286], ["Ga", 0.1667, 0.3333, 0.2286], ["Ga", 0.3333, 0.6667, 0.2286], ["Ga", 0.3333, 0.1667, 0.2286], ["Ga", 0.5, 0.5, 0.2286], ["Ga", 0.6667, 0.8333, 0.2286], ["Ga", 0.5, 0.0, 0.2286], ["Ga", 0.6667, 0.3333, 0.2286], ["Ga", 0.8333, 0.6667, 0.2286], ["Ga", 0.8333, 0.1667, 0.2286], ["N", 0.1667, 0.6667, 0.2426], ["N", 0.3333, 1.0, 0.2426], ["N", 0.1667, 0.1667, 0.2426], ["N", 0.3333, 0.5, 0.2426], ["N", 0.5, 0.8333, 0.2426], ["N", 0.5, 0.3333, 0.2426], ["N", 0.6667, 0.6667, 0.2426], ["N", 0.8333, 1.0, 0.2426], ["N", 0.6667, 0.1667, 0.2426], ["N", 0.8333, 0.5, 0.2426], ["N", 0.0, 0.8333, 0.2426], ["N", 1.0, 0.3333, 0.2426], ["H", 0.3333, 1.0, 0.2651], ["H", 0.1667, 0.1667, 0.2651], ["H", 0.3333, 0.5, 0.2651], ["H", 0.5, 0.8333, 0.2651], ["H", 0.6667, 0.6667, 0.2651], ["H", 0.6667, 0.1667, 0.2651], ["H", 0.8333, 0.5, 0.2651], ["H", 0.0, 0.8333, 0.2651], ["H", 1.0, 0.3333, 0.2651], ["O", 0.8494, 0.8452, 0.8057], ["Ti", 0.5178, 0.3536, 0.6793], ["O", 0.202, 0.9941, 0.7001], ["Ti", 0.4427, 0.1468, 0.778], ["O", 0.481, 0.6678, 0.9143], ["O", 0.0421, 0.156, 0.7031], ["O", 0.0104, 0.67, 0.7049], ["O", 0.3265, 0.3227, 0.7033], ["O", 0.7933, 0.0156, 0.7637], ["O", 0.6304, 0.9547, 0.9079], ["O", 0.5725, 0.2612, 0.7046], ["O", 0.0299, 0.7748, 0.9095], ["O", 0.6068, 0.6791, 0.8486], ["O", 0.3494, 0.2198, 0.9596], ["Ti", 0.9349, 0.6154, 0.8345], ["O", 0.3382, 0.6631, 0.9584], ["O", 0.0465, 0.2168, 0.9143], ["Ti", 0.9781, 0.2672, 0.6885], ["O", 0.9955, 0.4955, 0.6565], ["Nb", 0.9775, 0.6145, 0.7574], ["O", 0.863, 0.165, 0.9622], ["O", 0.7877, 0.4116, 0.8393], ["O", 0.7788, 0.2544, 0.9154], ["O", 0.1998, 0.8646, 0.9586], ["O", 0.2197, 0.0717, 0.9102], ["Ti", 0.2155, 0.6412, 0.874], ["Ti", 0.7041, 0.2778, 0.7305], ["O", 0.6369, 0.8544, 0.7162], ["O", 0.5134, 0.4916, 0.8071], ["Ti", 0.3107, 0.6342, 0.7374], ["O", 0.6532, 0.7866, 0.6583], ["O", 0.1368, 0.6058, 0.7491], ["Ti", 0.6164, 0.4155, 0.8273], ["O", 0.4221, 0.9864, 0.915], ["O", 0.4271, 0.283, 0.7572], ["O", 0.3391, 0.3518, 0.912], ["Ti", 0.1164, 0.6116, 0.683], ["O", 0.7655, 0.7924, 0.9052], ["O", 0.1983, 0.2293, 0.8617], ["Ti", 0.3251, 0.5186, 0.9333], ["O", 0.8407, 0.6568, 0.8634], ["O", 0.6475, 0.3894, 0.6532], ["O", 0.0683, 0.8264, 0.8249], ["O", 0.5054, 0.838, 0.8577], ["O", 0.1644, 0.3132, 0.6579], ["O", 0.4555, 0.9865, 0.6593], ["Ti", 0.2704, 0.9325, 0.8267], ["Ti", 0.8429, 0.0269, 0.8021], ["Nb", 0.3412, 0.2108, 0.8798], ["O", 0.8037, 0.456, 0.7467], ["O", 0.869, 0.6928, 0.6552], ["Nb", 0.6452, 0.7174, 0.6952], ["O", 0.6405, 0.1397, 0.8639], ["O", 0.5782, 0.1409, 0.7556], ["O", 0.3225, 0.4866, 0.7539], ["O", 0.5063, 0.9601, 0.9629], ["O", 0.0538, 0.0469, 0.9611], ["O", 0.8435, 0.2603, 0.7136], ["Ti", 0.9781, 0.8012, 0.6829], ["O", 0.2465, 0.0251, 0.7919], ["Ti", 0.4267, 0.4241, 0.7359], ["O", 0.2854, 0.6152, 0.6554], ["Ti", 0.4646, 0.8453, 0.9333], ["Ti", 0.9398, 0.2996, 0.9368], ["O", 0.8379, 0.7923, 0.7051], ["Ti", 0.4312, 0.5336, 0.8396], ["O", 0.1635, 0.8016, 0.6582], ["O", 0.7616, 0.5873, 0.8104], ["O", 0.6318, 0.8138, 0.9607], ["O", 0.4243, 0.6076, 0.7063], ["O", 0.3282, 0.0647, 0.856], ["O", 0.7999, 0.9792, 0.8533], ["Ti", 0.2131, 0.8918, 0.9209], ["Ti", 0.1776, 0.1829, 0.9395], ["O", 0.0417, 0.5875, 0.8627], ["Ti", 0.4524, 0.8175, 0.8194], ["Ti", 0.8449, 0.6768, 0.9016], ["Ti", 0.6279, 0.8552, 0.7574], ["O", 0.9866, 0.5802, 0.7967], ["O", 0.4828, 0.3839, 0.8567], ["Ti", 0.1272, 0.3276, 0.8814], ["O", 0.6319, 0.863, 0.8028], ["O", 0.9814, 0.4517, 0.9586], ["Ti", 0.5287, 0.364, 0.9363], ["O", 0.0015, 0.7957, 0.7618], ["O", 0.2668, 0.753, 0.9058], ["O", 0.8703, 0.1785, 0.658], ["O", 0.432, 0.7827, 0.7583], ["O", 0.6406, 0.697, 0.7632], ["O", 0.6724, 0.5285, 0.9165], ["O", 0.028, 0.0822, 0.7957], ["Ti", 0.6547, 0.6866, 0.9407], ["O", 0.3929, 0.6336, 0.8126], ["O", 0.1756, 0.4859, 0.9088], ["Ti", 0.3116, 0.9165, 0.6839], ["Ti", 0.039, 0.9223, 0.7929], ["O", 0.5001, 0.5133, 0.9587], ["Ti", 0.3076, 0.4847, 0.676], ["Ti", 0.1767, 0.1354, 0.6839], ["O", 0.4276, 0.9646, 0.8046], ["Ti", 0.807, 0.2547, 0.8456], ["O", 0.8191, 0.1774, 0.8126], ["O", 0.0453, 0.9883, 0.6581], ["O", 0.5906, 0.5157, 0.7089], ["O", 0.5422, 0.2539, 0.8082], ["O", 0.9716, 0.3037, 0.8643], ["O", 0.2945, 0.7685, 0.7037], ["Nb", 0.6687, 0.8562, 0.8764], ["O", 0.6337, 0.336, 0.9607], ["O", 0.3498, 0.1978, 0.6583], ["O", 0.1955, 0.3552, 0.9598], ["O", 0.2714, 0.7725, 0.84], ["Ti", 0.6052, 0.1292, 0.9026], ["O", 0.5133, 0.2462, 0.9039], ["O", 0.2725, 0.5067, 0.8606], ["Ti", 0.6696, 0.6911, 0.8033], ["O", 0.1441, 0.4696, 0.7003], ["O", 0.8033, 0.6981, 0.96], ["O", 0.4653, 0.4929, 0.657]]}, "definitions": "The barrier for holes is the channel's valence edge less the insulator's, and that for electrons is the insulator's conduction edge less the channel's. By our own rule, the glass's valence edge passes over one filled level for every 20 anions, which in oxides usually puts it 0.2 to 0.7 eV under the highest, and with nitrogen can put it further. Its conduction edge passes over up to as many empty levels that are spread over fewer than ten atoms.", "run_times": ["r²SCAN and HSE06 on the channel's crystal (4 atoms): 11 s on 16 vCPUs (Intel Xeon).", "melt, quench and vibrations of the glass with PET-MAD, 6 runs (107 atoms): 1,034 to 2,140 s each on 4 vCPUs (AMD EPYC, Intel Xeon).", "r²SCAN relaxation of the glass in the DFT code, 6 runs (107 atoms): 153 to 2,472 s each on 16 vCPUs (AMD EPYC, Intel Xeon).", "levels of the glass in the DFT code, once with HSE06 and twice with dielectric-dependent PBE0, 6 runs (107 atoms): 268 to 558 s each on 16 vCPUs (AMD EPYC, Intel Xeon).", "melt and quench of the insulator on the channel with PET-MAD, 10 runs (287 atoms): 1,084 to 1,875 s each on 16 vCPUs (AMD EPYC).", "r²SCAN relaxation of the stack in the DFT code, 10 runs (377 atoms): 315 to 702 s each on 16 vCPUs (AMD EPYC, Intel Xeon)."]}